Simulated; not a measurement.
{"formula": "CaMg2SbN", "space_group": "P4/mmm", "property": "phonon spectrum", "method": {"name": "harmonic phonons by finite displacements in r²SCAN", "program": "The DFT code for the forces and phonopy 4.13 for the interpolation, with our own scripts for the force constants and sums", "known_error": "In our tests of r²SCAN on insulators without moments, the highest optical frequency at Γ, without any longitudinal shift, was typically 1.3% from the measured one (91 crystals) and the entropy at 298 K 1.2% (62), with nine in ten within about 6 and 4%, but one soft polar mode was 30% too low."}, "notes": ["The force constants are from frozen waves at 7 distinct wavevectors, on a superlattice that is at least 12 Å across.", "The LO–TO splitting is from Born charges and ε∞ found by perturbation theory with r²SCAN.", "The optical frequencies at Γ are without the shift of the longitudinal modes.", "The sums over the modes are given whether or not the crystal survives to each temperature, and leave out anharmonicity and thermal expansion.", "An instability between the calculated wavevectors could be missed, as could a weak one to a uniform strain.", "The Debye temperature is that of a Debye spectrum with the same mean frequency, and can lie far from the usual one, which rests on the sound waves.", "The dispersion's lines are in the reciprocal axes of the conventional cell, and run from Γ up to the wave that doubles the primitive cell. A point with * is interpolated, which is least sure for the lowest branches, and can make a real mode imaginary. At ζ = 0 the longitudinal modes have their shift for that direction.", "The values leave out spin–orbit coupling.", "The remaining notes are on the crystal's structure and ground state.", "The ground state's two gaps alone don't show whether spin–orbit coupling has inverted the bands.", "With spin–orbit coupling a gap in r²SCAN is usually too narrow, unless the bands are inverted, so it needn't be nearer the real one than the gap without."], "caution": "The crystal's structure or ground state is in some doubt; see the notes after the results.", "structure": {"cell": {"a": 4.39, "c": 4.815}, "sites": [["Ca", "1a", 0, 0, 0], ["Mg", "2e", 0, 0.5, 0.5], ["Sb", "1c", 0.5, 0.5, 0], ["N", "1b", 0, 0, 0.5]], "relaxed_in": "r²SCAN", "starting_structure": "a calculated one from the Alexandria database"}, "values": {"has_imaginary_modes": false, "highest_frequency_cm-1": 530, "optical_frequencies_at_gamma_cm-1": [71, 129, 129, 151, 212, 212, 266, 292, 292, 403, 403, 408], "highest_longitudinal_frequency_at_gamma_cm-1": 488, "frequencies_at_zone_boundary_cm-1": {"M": [55, 71, 102, 102, 191, 191, 213, 234, 234, 236, 340, 372, 372, 389, 408], "R": [55, 116, 133, 136, 164, 165, 199, 215, 218, 238, 312, 364, 380, 407, 460], "A": [61, 78, 78, 79, 156, 156, 217, 235, 236, 260, 260, 393, 415, 415, 470], "X": [67, 109, 118, 141, 166, 177, 179, 189, 231, 266, 281, 307, 414, 421, 478], "Z": [86, 86, 98, 121, 121, 179, 231, 231, 235, 264, 292, 292, 420, 420, 530]}, "dispersion_cm-1": {"(ζ, 0, 0)": {"ζ = 0": [0, 0, 0, 71, 129, 151, 157, 212, 213, 266, 292, 303, 403, 408, 461], "ζ = 1/8*": [32, 41, 53, 74, 134, 153, 161, 209, 216, 265, 290, 305, 404, 409, 462], "ζ = 1/4*": [57, 78, 84, 99, 147, 159, 172, 203, 221, 264, 286, 308, 407, 414, 467], "ζ = 3/8*": [66, 100, 107, 130, 162, 164, 184, 192, 227, 265, 282, 308, 411, 419, 474], "ζ = 1/2": [67, 109, 118, 141, 166, 177, 179, 189, 231, 266, 281, 307, 414, 421, 478]}, "(ζ, ζ, 0)": {"ζ = 0": [0, 0, 0, 71, 129, 151, 157, 212, 213, 266, 292, 303, 403, 408, 461], "ζ = 1/8*": [34, 45, 77, 84, 127, 155, 177, 211, 212, 263, 287, 311, 406, 410, 457], "ζ = 1/4*": [61, 66, 108, 116, 134, 168, 207, 213, 238, 255, 271, 335, 405, 414, 440], "ζ = 3/8*": [61, 74, 103, 121, 156, 184, 221, 224, 236, 251, 306, 363, 387, 408, 411], "ζ = 1/2": [55, 71, 102, 102, 191, 191, 213, 234, 234, 236, 340, 372, 372, 389, 408]}, "(0, 0, ζ)": {"ζ = 0": [0, 0, 0, 129, 129, 143, 151, 212, 212, 281, 292, 292, 403, 403, 488], "ζ = 1/8*": [33, 33, 49, 128, 128, 152, 155, 215, 215, 281, 292, 292, 405, 405, 494], "ζ = 1/4*": [61, 61, 80, 126, 126, 165, 179, 222, 222, 280, 292, 292, 411, 411, 509], "ζ = 3/8*": [79, 79, 94, 123, 123, 175, 214, 229, 229, 273, 292, 292, 417, 417, 524], "ζ = 1/2": [86, 86, 98, 121, 121, 179, 231, 231, 235, 264, 292, 292, 420, 420, 530]}}, "density_of_states": {"bin_width_cm-1": 40, "percent_of_modes": [0, 8, 12, 14, 9, 13, 13, 4, 4, 3, 13, 5, 1, 0]}, "mean_frequency_cm-1": 234, "mean_frequency_by_element_cm-1": {"Ca": 226, "Mg": 218, "Sb": 106, "N": 402}, "debye_temperature_of_the_mean_frequency_K": 449, "widest_gap_cm-1": 0, "zero_point_energy_meV_per_atom": 43.5, "vibrational_free_energy_meV_per_atom": {"50 K": 43, "100 K": 41, "200 K": 26, "298 K": 3, "600 K": -111, "1000 K": -320}, "vibrational_entropy_J_per_K_mol_atoms": {"50 K": 2.3, "100 K": 8.0, "200 K": 19.0, "298 K": 27.3, "600 K": 43.6, "1000 K": 56.1}, "isochoric_heat_capacity_J_per_K_mol_atoms": {"50 K": 4.9, "100 K": 12.0, "200 K": 19.3, "298 K": 22.0, "600 K": 24.1, "1000 K": 24.6}, "isochoric_specific_heat_at_298_K_J_per_g_K": 0.491, "mean_on_site_force_constant_N_per_m": {"Ca": 132, "Mg": 79, "Sb": 96, "N": 138}, "rms_displacement_along_one_axis_at_298_K_Å": {"Ca": 0.079, "Mg": 0.108, "Sb": 0.09, "N": 0.079}, "rms_displacement_along_one_axis_at_0_K_Å": {"Ca": 0.046, "Mg": 0.062, "Sb": 0.039, "N": 0.057}, "rms_displacement_by_axis_at_298_K_Å": {"Ca": {"c": 0.073, "perpendicular to c": 0.082}, "Mg": {"c": 0.116, "perpendicular to c": 0.104}, "Sb": {"c": 0.113, "perpendicular to c": 0.075}, "N": {"c": 0.073, "perpendicular to c": 0.081}}}, "ground_state": {"method": "r²SCAN", "program": "dft", "energy_above_hull_meV_per_atom": 85, "magnetic_order": "none"}, "notes_on_the_results": {"notes": ["The zone's boundary is listed only where a wave doubles the cell. The softest mode there has 100% of its kinetic energy on Sb, and moves the atoms mostly along c. Sb moves furthest.", "The spectrum has no gap wider than 6 cm⁻¹.", "The remaining notes are on the crystal's structure and ground state.", "In r²SCAN, a gap as narrow as this crystal's is often half the real one, or less."]}, "run_times": {"this_property": ["r²SCAN single point (5 atoms, 1,024 k-points): 13 s on 4 vCPUs (Intel Xeon).", "r²SCAN single point, 25 runs: from 8 s (5 atoms, 1,024 k-points) to 88 s (20 atoms, 256 k-points) on 16 vCPUs, summing to 15 min.", "r²SCAN DFPT permittivity and Born charges with their ground state (5 atoms, 392 k-points, 5,184-point k-mesh for the density and further k-points of its own for the field's response): 39 s on 16 vCPUs (Intel Xeon).", "phonopy, phonon spectrum and thermal properties from given force constants (5 atoms): 2 s on 4 vCPUs (AMD EPYC).", "phonopy, phonon density of states from given force constants (5 atoms): 1 s on 4 vCPUs (AMD EPYC).", "phonopy, phonon dispersion from given force constants (5 atoms): 2 s on 4 vCPUs (AMD EPYC).", "Together these used 4.1 vCPU-hours."]}}